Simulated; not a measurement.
{"material": "amorphous Al₆₂La₃₈ oxide", "nominal_atomic_percent": {"Al": 24.8, "La": 15.2, "O": 60.0}, "how_its_cells_were_made": "The learned potential PET-MAD-S 1.6 cooled 6 melts of about 100 atoms (starting temperature 3300 to 3800 K) at 74 to 84 K/ps, with its pressure corrected to DFT's, to 45% of their starting temperature, and then to 300 K in a few ps. VASP, in r²SCAN+rVV10 without spin, then relaxed each glass's atoms and volume at 0 K. Springs kept the hot anions from pairing. So fast a quench leaves more disorder than a real glass has, and the composition may really crystallise or unmix.", "cells": 6, "density": {"method": "The volume that VASP's r²SCAN+rVV10 gave after the learned potential's quench.", "known_error": "It was 4% from the measured density (root mean square) in 45 oxide glasses and dense films.", "g_per_cm3": 4.58}, "thermal_conductivity": {"method": "Calculated by the harmonic theory of Allen and Feldman, in r²SCAN+rVV10 without spin, by our plane-wave PAW DFT code. That relaxed each cell's atoms again at its volume, to 0.003 eV/Å, and found its force constants by perturbation theory, at 500 eV and Γ. They were interpolated to 4×4×4 wavevectors, with the long-ranged forces of the Born charges. A mode's diffusivity sums its couplings to the others by the heat flux, and we gave that sum's delta function a Gaussian's standard deviation of 1.2 meV, which is four spacings of the lower half of the modes. The modes have Bose–Einstein statistics, and the structure is frozen at every temperature. Anharmonicity, the long free paths of sound waves, any electrons' heat and a film's interfaces are left out.", "known_error": "It usually reads low, and it failed its check on films. For about 55 bulk oxide glasses at room temperature, it gave a median 0.8 of the measured value, and 0.65 to 1.1 for eight in ten. About a quarter of those were measured as diffusivities, which we multiplied by our own heat capacities. For 19 oxide and nitride films the median was 0.8 too, but that range was 0.5 to 1.6, and it predicted the changes between one laboratory's films no better than assuming none. In–Zn and In–Ga–Zn oxides read 0.45 to 0.75, and no oxide of Hf or Zr could be checked. Other temperatures are nearly unchecked, and the cold values can be much lower still, as Si₃N₄'s was at 100 K.", "numerical_tests": "In tests on three to fourteen oxide cells each, other k-points, a higher cutoff or HSE06 moved the value at 300 K by under 2%. Twice the atoms moved Al₂O₃'s by 2%, and SiO₂'s by −1 ± 8%. VASP's force constants, with our own sum, agreed within 3% in two cells.", "cautions": ["Some of these results are doubtful; see the notes after them."], "at_300_k_w_per_m_k": 0.853, "its_standard_error_over_the_cells": 0.01, "by_cell_at_300_k_w_per_m_k": {"1": 0.838, "2": 0.875, "3": 0.851, "4": 0.819, "5": 0.894, "6": 0.843}, "thermal_diffusivity_at_300_k_mm2_per_s": 0.389, "by_temperature_w_per_m_k": {"100 K": 0.398, "150 K": 0.571, "200 K": 0.698, "250 K": 0.788, "300 K": 0.853, "400 K": 0.936, "500 K": 0.982, "600 K": 1.01}, "notes_on_the_results": {"cautions": ["In cells 1 and 3, some interpolated modes away from Γ are imaginary, and are left out."]}}, "minimum_thermal_conductivity": {"method": "Cahill and Pohl's formula, for comparison, with the speeds of sound from Voigt's averages of VASP's r²SCAN+rVV10 elastic constants. For those a learned potential proposed how the ions follow a strain.", "known_error": "For about 75 oxides and nitrides, the value at 300 K was a median 1.0 times the measured one, and 0.7 to 1.6 for eight in ten. Such cells' Young's moduli average about a fifth under the measured ones, so the speeds are probably a tenth low.", "longitudinal_and_transverse_speeds_km_per_s": [5.49, 2.91], "at_300_k_w_per_m_k": 0.97, "at_high_temperature_w_per_m_k": 1.1}, "thermodynamics": {"method": "Our harmonic sums over the same r²SCAN+rVV10 modes of our DFT code, at constant volume.", "known_error": "They weren't checked against measurements. They leave out anharmonicity, expansion, the glass transition and the configurational entropy.", "heat_capacity_j_per_g_k": {"100 K": 0.193, "150 K": 0.291, "200 K": 0.37, "250 K": 0.432, "300 K": 0.479, "400 K": 0.543, "500 K": 0.58, "600 K": 0.604}, "vibrational_entropy_at_300_k_j_per_k_and_mole_of_atoms": 18.6, "zero_point_energy_mev_per_atom": 75.4}, "vibrations": {"method": "Our sums over the same harmonic r²SCAN+rVV10 modes and Allen–Feldman diffusivities of our DFT code, with the cells pooled. A participation ratio is 1 where all atoms share a mode's energy equally.", "known_error": "They weren't checked against measurements. In four cells of various glasses, VASP's wavenumbers agreed within about 5 cm⁻¹ (root mean square). So small a cell describes the lowest band poorly, and overstates a localised mode's participation ratio.", "columns": ["per cent of the modes", "their mean diffusivity in mm²/s", "per cent of the conductivity at 300 K", "their mean participation ratio at Γ", "per cent of the infrared intensity at Γ, by the Born charges of every cell"], "by_wavenumber_per_cm": {"0 to 50": [1.6, 0.892, 5.2, 0.12, 0.2], "50 to 100": [7.1, 0.493, 12.4, 0.17, 1.2], "100 to 150": [8.6, 0.421, 12.6, 0.26, 3.4], "150 to 200": [8.0, 0.395, 10.7, 0.42, 4.7], "200 to 250": [7.9, 0.388, 9.9, 0.45, 5.1], "250 to 300": [7.5, 0.4, 9.3, 0.45, 6.1], "300 to 350": [7.4, 0.423, 9.2, 0.44, 6.0], "350 to 400": [7.0, 0.426, 8.2, 0.42, 7.7], "400 to 450": [6.3, 0.412, 6.6, 0.42, 7.1], "450 to 500": [5.3, 0.367, 4.6, 0.39, 4.7], "500 to 550": [4.1, 0.299, 2.6, 0.33, 3.5], "550 to 600": [4.3, 0.243, 2.0, 0.29, 5.3], "600 to 650": [4.1, 0.215, 1.6, 0.25, 7.0], "650 to 700": [3.9, 0.201, 1.3, 0.21, 7.2], "700 to 750": [4.0, 0.176, 1.0, 0.19, 9.6], "750 to 800": [4.7, 0.208, 1.2, 0.2, 9.1], "800 to 850": [3.7, 0.206, 0.9, 0.17, 5.6], "850 to 900": [2.8, 0.185, 0.5, 0.12, 4.0], "900 to 950": [1.3, 0.135, 0.2, 0.05, 1.7], "950 to 1000": [0.4, 0.06, 0.0, 0.02, 0.8]}}, "dielectric_response": {"method": "Perturbation theory in r²SCAN+rVV10 by our DFT code, on a shifted 2×2×2 mesh, with the ions' part from the harmonic modes at Γ. One soft mode can dominate that part in a cell, so these are medians over every cell.", "known_error": "These weren't themselves checked against measurements. In 356 oxide cells both constants were a median 2% above those of a method in VASP, whose static constant erred by about 25% against measured oxides. That one was 1.6 to 1.8 times too high for five of nine films with much La or Zr, and only 0.4 to 0.6 of the four highest measured constants, those of Nb₂O₅, SrTa₂O₆, LaLuO₃ and a bismuth borate.", "electronic_dielectric_constant": 3.36, "static_dielectric_constant": 14.7, "mean_born_charges_e": {"Al": 2.68, "La": 3.96, "O": -2.11}}, "run_times": ["r²SCAN+rVV10 relaxation, perturbation theory with a field and Allen–Feldman sums in our DFT code, 6 runs (100 atoms): 400 to 514 s each on 16 vCPUs (AMD EPYC)."]}